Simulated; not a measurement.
{"formula": "Mg3CdO4", "space_group": "Pmn2_1", "property": "relaxed structure and formation energy", "method": {"name": "r²SCAN", "program": "dft", "known_error": "On oxides and halides in our tests, it missed measured formation enthalpies by 0.07 eV per atom and volumes by 1% on average. Its competing phases and elements may have used any of our builds. Put on one zero, their energies agreed within 0.13 meV per atom in nine of ten, but about one magnetic run in fifty ended in another state."}, "notes": ["A learned potential took the relaxation's first steps, and DFT finished it. No distortion of lower symmetry was looked for, except any that an order of spins or orbitals brings, so the crystal may be unstable against one.", "The hull is built from a list of measured and predicted phases of these elements, in the same method. Most of those were relaxed by a learned potential and then loosely by DFT, which in a few left the potential's cell as it was.", "A label such as Mg1 counts that element's sites, in the structure's order.", "The formation energy is relative to hcp Mg, hcp Cd and O₂ molecules.", "The gap in r²SCAN is typically 20 to 30% too narrow, by our tests."], "values": {"formation_energy_eV_per_atom": -2.438, "energy_above_hull_meV_per_atom": 106, "cohesive_energy_eV_per_atom": 4.63, "band_gap_eV": 2.77, "gap_is_direct": false, "least_direct_gap_eV": 2.86, "density_g_per_cm3": 4.04, "volume_Å3_per_atom": 12.8, "magnetic_order": "none", "dimensions_of_bonding": 3, "is_polar": true, "nearest_neighbours_Å": {"Mg–O": 1.96, "Cd–O": 2.18}, "neighbours": {"Mg1": "4 O (2 at 1.96, 1 at 1.98 and 1 at 1.99 Å) [MgO₄ tetrahedron, angles 105 to 115°]", "Mg2": "4 O (2 at 1.97, 1 at 1.98 and 1 at 2.00 Å) [MgO₄ tetrahedron, angles 106 to 116°]", "Cd": "4 O (2 at 2.18, 1 at 2.19 and 1 at 2.24 Å) [CdO₄ tetrahedron, angles 106 to 112°]", "O1": "3 Mg at 1.98 Å and 1 Cd at 2.19 Å", "O2": "3 Mg (1 at 1.99 and 2 at 2.00 Å) and 1 Cd at 2.24 Å", "O3": "3 Mg (1 at 1.96 and 2 at 1.97 Å) and 1 Cd at 2.18 Å"}, "shortest_distances_of_other_pairs_Å": {"Mg–Mg": 3.25, "Mg–Cd": 3.25}, "lowest_mixture_of_other_formulas": [{"formula": "MgO", "space_group": "Fm-3m", "share_of_atoms": 0.75, "formation_energy_eV_per_atom": -2.973, "structure_is_from": "the Materials Project"}, {"formula": "CdO", "space_group": "Fm-3m", "share_of_atoms": 0.25, "formation_energy_eV_per_atom": -1.257, "structure_is_from": "the Materials Project"}], "energy_above_that_mixture_meV_per_atom": 106}, "structure": {"cell": {"a": 6.705, "b": 5.798, "c": 5.269}, "sites": [["Mg", "2a", 0, 0.1748, 0], ["Mg", "4b", 0.2488, 0.6642, 0.0006], ["Cd", "2a", 0, 0.8355, 0.5057], ["O", "2a", 0, 0.1978, 0.6256], ["O", "2a", 0, 0.8402, 0.0797], ["O", "4b", 0.2311, 0.3457, 0.127]], "relaxed_in": "r²SCAN", "before_relaxation": {"source": "a calculated one from the Alexandria database", "space_group": "Pmn2_1", "cell": {"a": 6.781, "b": 5.88, "c": 5.334}, "sites": [["Mg", "2a", 0, 0.1743, 0], ["Mg", "4b", 0.249, 0.664, 0.0007], ["Cd", "2a", 0, 0.8359, 0.5075], ["O", "2a", 0, 0.1983, 0.6261], ["O", "2a", 0, 0.84, 0.0797], ["O", "4b", 0.2303, 0.3464, 0.1274]]}}, "notes_on_the_results": {"notes": ["Through its 4 O, each Mg shares corners with 8 Mg (Mg–O–Mg 111 to 117°) and 4 Cd. Through its 4 O, Cd shares corners with 12 Mg.", "Another structure of this formula, one built by analogy with a form of Ca₃CdO₄, in space group Cmmm, lies 29 meV per atom below the crystal. That structure has a formation energy of −2.467 eV per atom and 10.3 Å³ per atom, and is listed with 8 atoms in its primitive cell. On its own mesh of k-points, that structure's gap is 3.1 eV in r²SCAN.", "No moments survive from a start with parallel spins.", "The band gap is indirect, from the zone-boundary point k = (0.5, 0, 0.5) to Γ. The least direct gap lies at Γ. Here k is in the reciprocal axes of the conventional cell."]}, "run_times": {"relaxation_and_ground_state": ["The learned potential PET-MAD, first guess at the structure, which DFT may not use (16 atoms): 10 s on 4 vCPUs (Intel Xeon).", "r²SCAN single point, 2 runs (16 atoms): 18 s (48 k-points, spin-polarised) and 28 s (200 k-points) on 4 vCPUs.", "r²SCAN relaxation (16 atoms, 48 k-points, 4 steps): 16 s on 4 vCPUs (AMD EPYC).", "r²SCAN single point with band energies (16 atoms, 48 k-points, bands at 87 k-points): 8 s on 16 vCPUs (AMD EPYC).", "r²SCAN single point with band energies, 2 runs (16 atoms, 48 k-points): 10 s (bands at 6 k-points) and 14 s (bands at 17 k-points) on 4 vCPUs (AMD EPYC).", "Together these used 8.5 vCPU-minutes."]}}